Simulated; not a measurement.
{"formula": "AgBiS2", "space_group": "R-3m", "property": "relaxed structure and formation energy", "method": {"name": "r²SCAN", "program": "dft", "known_error": "On compounds other than oxides and halides in our tests, it missed measured formation enthalpies by 0.06 eV per atom and volumes by 1.6% on average. Its competing phases and elements may have used any of our builds. Put on one zero, their energies agreed within 0.13 meV per atom in nine of ten, but about one magnetic run in fifty ended in another state."}, "notes": ["A learned potential took the relaxation's first steps, and DFT finished it. No distortion of lower symmetry was looked for, except any that an order of spins or orbitals brings, so the crystal may be unstable against one.", "The values with spin–orbit coupling rest on a further run, with no atom moved. All the others leave it out. In our tests on four compounds of Pb, formation energies lay 0.12 eV per atom below measured enthalpies on average without the coupling, and 0.03 below with it.", "The hull is built from a list of measured and predicted phases of these elements, in the same method. Most of those were relaxed by a learned potential and then loosely by DFT, which in a few left the potential's cell as it was.", "In our tests the cohesive energies of 22 transition metals missed by 0.4 eV per atom on average, and a compound carries its elements' errors in proportion.", "Without spin–orbit coupling, which lowers free atoms of Tl, Pb, Bi and Po, the cohesive energy is too high.", "The formation energy is relative to fcc Ag, rhombohedral Bi and orthorhombic S₈.", "The relaxed crystal is itself among the listed phases, one from the Materials Project.", "r²SCAN puts Cu's and Ag's filled d levels too high, so such a compound's gap is typically 0.6 to 1.1 eV too narrow, and can close.", "With spin–orbit coupling a gap in r²SCAN is usually too narrow, so it needn't be nearer the real one than the gap without."], "structure": {"cell": {"a": 4.027, "c": 19.01}, "sites": [["Ag", "3a", 0, 0, 0], ["Bi", "3b", 0, 0, 0.5], ["S", "6c", 0, 0, 0.2525]], "relaxed_in": "r²SCAN", "before_relaxation": {"source": "a calculated one from the Materials Project", "space_group": "R-3m", "cell": {"a": 4.05, "c": 19.109}, "sites": [["Ag", "3a", 0, 0, 0], ["Bi", "3b", 0, 0, 0.5], ["S", "6c", 0, 0, 0.2526]]}}, "values": {"formation_energy_eV_per_atom": -0.31, "energy_above_hull_meV_per_atom": 10, "cohesive_energy_eV_per_atom": 3.08, "band_gap_eV": 0.78, "gap_is_direct": false, "least_direct_gap_eV": 1.54, "density_g_per_cm3": 7.11, "volume_Å3_per_atom": 22.25, "magnetic_order": "none", "formation_energy_with_spin_orbit_eV_per_atom": -0.232, "band_gap_with_spin_orbit_eV": 0.37, "least_direct_gap_with_spin_orbit_eV": 1.11, "dimensions_of_bonding": 3, "is_polar": false, "nearest_neighbours_Å": {"Ag–S": 2.79, "Bi–S": 2.84}, "neighbours": {"Ag": "6 S at 2.79 Å [AgS₆ octahedron]", "Bi": "6 S at 2.84 Å [BiS₆ octahedron]", "S": "3 Ag at 2.79 Å and 3 Bi at 2.84 Å"}, "shortest_distances_of_other_pairs_Å": {"Ag–Bi": 3.93}, "lowest_mixture_of_other_formulas": [{"formula": "AgBi3S5", "space_group": "C2/m", "share_of_atoms": 0.75, "formation_energy_eV_per_atom": -0.383, "structure_is_from": "the Materials Project"}, {"formula": "Ag2S", "space_group": "Cmcm", "share_of_atoms": 0.25, "formation_energy_eV_per_atom": -0.125, "structure_is_from": "the Materials Project"}], "energy_above_that_mixture_meV_per_atom": 8}, "measured": ["Measured at an unlisted temperature, in space group P-3m1: a = 4.070 Å and c = 19.060 Å (Geller and Wernick, Acta Crystallographica, 1959; COD 9011024). The relaxed volume is 2.4% smaller. The relaxed crystal is more symmetric than the measured one: its cell's shape differs by strains of up to 0.5%, and its atoms are displaced by up to 0.16 Å. The measured crystal has three times as many atoms in its primitive cell.", "The measured hardness is 0.738 GPa, a Vickers hardness, under 0.49 N, from two indentations, by microindentation, on natural grains, for the crystal whose published structure has space group P-3m1 (Harris and Thorpe, The Canadian Mineralogist, 1969).", "The measured temperature of disordering is about 470 K, of Ag and Bi, for the crystal whose published structure has space group P-3m1 (quoted by Tee et al., Advanced Science, 2022).", "Measured on AgBiS2 (phase not stated): band gap 0.9 eV (reflectivity).", "Measured on AgBiS2 (matildite, P-3m1): density 7.07 g/cm³.", "Measured on AgBiS2 (matildite, P-3m1): density 6.9 g/cm³.", "Measured on AgBiS2 (matildite, P-3m1): density 6.9 g/cm³ (specific gravity of mineral).", "Measured on AgBiS2 (phase not stated): formation enthalpy -118.6 kJ/mol (298 K, EMF).", "Measured on AgBiS2 (P-3m1): volume 22.79 Å³/atom (diffraction)."], "notes_on_the_results": {"notes": ["Through its 6 S, Ag shares edges with 6 Ag and 6 Bi, and corners with 6 Bi. Through its 6 S, Bi shares edges with 6 Ag and 6 Bi, and corners with 6 Ag.", "The crystal lies 10 meV per atom above another structure of this formula, one from our own calculations in space group P3_121. That structure has a formation energy of −0.320 eV per atom and 23.4 Å³ per atom, and is listed with 12 atoms in its primitive cell. On its own mesh of k-points, that structure's gap is 1.2 eV in r²SCAN.", "No moments survive from a start with parallel spins.", "The band gap is indirect, from a point near k = (0.22, 0.22, 0) to the zone-boundary point k = (0, 0, 1.5). The least direct gap lies at a point near k = (0.06, 0, 1.44). Here k is in the reciprocal axes of the conventional cell."]}, "run_times": {"relaxation_and_ground_state": ["The learned potential PET-MAD, first guess at the structure, which DFT may not use (4 atoms): 12 s on 4 vCPUs (Intel Xeon).", "r²SCAN single point, 4 runs (4 atoms): from 4 s (500 k-points) to 5 s (512 k-points) on 4 vCPUs (AMD EPYC), summing to 18 s.", "r²SCAN relaxation (4 atoms, 196 k-points, 3 steps): 6 s on 4 vCPUs (AMD EPYC).", "r²SCAN single point with band energies, 3 runs (4 atoms, 256 k-points): from 4 s (bands at 46 k-points) to 6 s (bands at 152 k-points) on 4 vCPUs (AMD EPYC), summing to 14 s.", "r²SCAN+SOC single point with band energies (4 atoms, 196 k-points, bands at 11 k-points): 6 s on 4 vCPUs (AMD EPYC).", "r²SCAN+SOC single point with band energies (4 atoms, 196 k-points, with a search for the band edges over many further k-points): 5 s on 16 vCPUs (AMD EPYC).", "Together these used 5.1 vCPU-minutes."]}}